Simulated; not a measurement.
{"formula": "SiSCl", "space_group": "P-1", "property": "Bader charges", "method": {"name": "r²SCAN+rVV10, with Bader's analysis of the density", "program": "our DFT code", "known_error": "In our tests on over 100 crystals, our DFT code's and VASP's mean charges of an element differed by 0.01 e in the median, and by about 0.3 e at most, in perchlorates, where our DFT code's match a calculation with all the electrons."}, "notes": ["A Bader charge is not an oxidation state: in a salt it's usually smaller, and in an alloy it also counts how the atoms share the space.", "Our own script averages the atoms' charges, and gives any maximum of the density on a bond between two like atoms of a non-metal or metalloid to those atoms.", "The remaining notes are on the crystal's structure and ground state.", "The gap in r²SCAN+rVV10 is typically 20 to 30% too narrow, by our tests."], "values": {"mean_charges_e": {"Si": 2.1, "S": -1.34, "Cl": -0.76}, "mean_basin_volumes_Å3": {"Si": 9.0, "S": 35.8, "Cl": 33.8}}, "structure": {"cell": {"a": 4.53, "b": 6.275, "c": 6.008, "alpha": 74.28, "beta": 82.98, "gamma": 73.12}, "sites": [["Si", "2i", 0.2337, 0.4405, 0.0913], ["S", "2i", 0.3913, 0.725, 0.11], ["Cl", "2i", 0.1658, 0.2301, 0.4075]], "relaxed_in": "r²SCAN+rVV10", "starting_structure": "a calculated one from the Alexandria database"}, "ground_state": {"method": "r²SCAN+rVV10", "program": "our DFT code", "energy_above_hull_meV_per_atom": 45, "magnetic_order": "none"}, "run_times": {"this_property": ["Our DFT code, r²SCAN+rVV10 single point with Bader charges (6 atoms, 270 k-points): 10 s on 16 vCPUs (Intel Xeon)."]}}